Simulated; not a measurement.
{"formula": "Li3Sr2HgSb4", "space_group": "P-4m2", "property": "Bader charges", "method": {"name": "r²SCAN+rVV10, with Bader's analysis of the density", "program": "our DFT code", "known_error": "In our tests on over 100 crystals, our DFT code's and VASP's mean charges of an element differed by 0.01 e in the median, and by about 0.3 e at most, in perchlorates, where our DFT code's match a calculation with all the electrons."}, "notes": ["Sites are numbered by element in the order of the structure's list, and are given only where an element's atoms differ by 0.05 e or more.", "A Bader charge is not an oxidation state: in a salt it's usually smaller, and in an alloy it also counts how the atoms share the space.", "Our own script averages the atoms' charges, and gives any maximum of the density on a bond between two like atoms of a non-metal or metalloid to those atoms.", "Electrons between the atoms, as in an electride, count as an atom's unless the density has a maximum there.", "The values leave out spin–orbit coupling."], "structure": {"cell": {"a": 4.67, "c": 11.551}, "sites": [["Li", "1a", 0, 0, 0], ["Li", "2g", 0, 0.5, 0.3744], ["Sr", "2g", 0, 0.5, 0.7401], ["Hg", "1b", 0.5, 0.5, 0], ["Sb", "1c", 0.5, 0.5, 0.5], ["Sb", "1d", 0, 0, 0.5], ["Sb", "2g", 0, 0.5, 0.1475]], "relaxed_in": "r²SCAN+rVV10", "starting_structure": "a calculated one from the Alexandria database"}, "values": {"mean_charges_e": {"Li": 0.85, "Sr": 1.43, "Hg": -0.36, "Sb": -1.27}, "charges_of_unlike_sites_e": {"Sb1": -1.16, "Sb2": -1.15, "Sb3": -1.38}, "mean_basin_volumes_Å3": {"Li": 3.7, "Sr": 21.3, "Hg": 29.6, "Sb": 42.2}}, "ground_state": {"method": "r²SCAN+rVV10", "program": "our DFT code", "energy_above_hull_meV_per_atom": 0, "magnetic_order": "none"}, "run_times": {"this_property": ["Our DFT code, r²SCAN+rVV10 single point with Bader charges (10 atoms, 384 k-points): 50 s on 4 vCPUs (Intel Xeon)."]}}